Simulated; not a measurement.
{"formula": "Sr4LaCo5O15", "space_group": "C2", "property": "Bader charges", "method": {"name": "r²SCAN+U (U = 2.3 eV on Co), with Bader's analysis of the density", "program": "our DFT code", "known_error": "In our tests on over 100 crystals, our DFT code's and VASP's mean charges of an element differed by 0.01 e in the median, and by about 0.3 e at most, in perchlorates, where our DFT code's match a calculation with all the electrons."}, "notes": ["Sites are numbered by element in the order of the structure's list, and are given only where an element's atoms differ by 0.05 e or more.", "A Bader charge is not an oxidation state: in a salt it's usually smaller, and in an alloy it also counts how the atoms share the space.", "Our own script averages the atoms' charges, and gives any maximum of the density on a bond between two like atoms of a non-metal or metalloid to those atoms.", "Electrons between the atoms, as in an electride, count as an atom's unless the density has a maximum there.", "The remaining notes are on the crystal's structure and ground state.", "r²SCAN+U can choose the wrong magnetic order, or give one to a crystal that really has none.", "With a U, an order of the d orbitals can distort a crystal far more than it really does."], "caution": "The crystal's structure or ground state is in some doubt; see the notes after the results.", "structure": {"cell": {"a": 16.251, "b": 5.473, "c": 6.669, "beta": 105.31}, "sites": [["Sr", "4c", 0.0981, 0, 0.4041], ["Sr", "4c", 0.1987, 0.4994, 0.8022], ["La", "2a", 0, 0.4963, 0], ["Co", "2b", 0, 0.5002, 0.5], ["Co", "4c", 0.1009, 0.9986, 0.9015], ["Co", "4c", 0.2006, 0.4981, 0.3028], ["O", "2a", 0, 0.9883, 0], ["O", "4c", 0.0473, 0.2517, 0.7087], ["O", "4c", 0.0488, 0.7419, 0.7133], ["O", "4c", 0.0941, 0.502, 0.4126], ["O", "4c", 0.142, 0.2516, 0.1037], ["O", "4c", 0.1484, 0.7347, 0.1155], ["O", "4c", 0.1977, 0.9955, 0.8178], ["O", "4c", 0.248, 0.2733, 0.4957]], "relaxed_in": "r²SCAN+U (U = 2.3 eV on Co)", "starting_structure": "a calculated one from the Materials Project"}, "values": {"mean_charges_e": {"Sr": 1.64, "La": 2.19, "Co": 1.74, "O": -1.16}, "charges_of_unlike_sites_e": {"O1": -1.15, "O2": -1.17, "O3": -1.19, "O4": -1.12, "O5": -1.17, "O6": -1.17, "O7": -1.17, "O8": -1.17}, "mean_basin_volumes_Å3": {"Sr": 15.3, "La": 16.8, "Co": 6.9, "O": 11.6}}, "ground_state": {"method": "r²SCAN+U", "program": "our DFT code", "energy_above_hull_meV_per_atom": 46, "magnetic_order": "antiferromagnetic", "kind_of_order_is_decided_in_this_method": false}, "notes_on_the_results": {"notes": ["The remaining notes are on the crystal's structure and ground state.", "The crystal's relaxation began in space group C2/m with 25 atoms in the primitive cell, and didn't keep that symmetry.", "The magnetic order is undecided, since the lowest states are too close to rank with confidence.", "The crystal comes out as a metal with its U, which suits insulators: a U favours moments, and an order of charges or orbitals that would open a gap can be missed."]}, "run_times": {"this_property": ["Our DFT code, r²SCAN+U single point with Bader charges (50 atoms, 180 k-points, spin-polarised): 7.7 min on 16 vCPUs (AMD EPYC)."]}}